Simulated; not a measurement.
{"formula": "Ba3CuSi2", "space_group": "Pnma", "property": "electric field gradients and quadrupole couplings", "method": {"name": "r²SCAN", "program": "dft", "known_error": "In our tests on 74 crystals, 83 quadrupole couplings of various elements lay typically 10% from the measured ones, and within 25% four times in five, though small ones can be far off."}, "notes": ["The gradients are for atoms at rest. Vzz is the tensor's principal value of largest size. A coupling is the size of eQVzz/h, for the isotope's tabulated quadrupole moment Q (Stone, IAEA, INDC(NDS)-0833, 2021). A site's number counts its element's sites in the structure's order."], "caution": "Some of these results are doubtful; see the notes after them.", "values": {"sites": {"Ba1": {"Vzz_1e21_V_per_m2": 9.45, "asymmetry": 0.75, "isotope": "137Ba", "quadrupole_coupling_size_MHz": 53.9, "highest_NQR_line_MHz": 29.4}, "Ba2": {"Vzz_1e21_V_per_m2": -13.1, "asymmetry": 0.24, "isotope": "137Ba", "quadrupole_coupling_size_MHz": 74.6, "highest_NQR_line_MHz": 37.7}, "Ba3": {"Vzz_1e21_V_per_m2": 18.0, "asymmetry": 0.51, "isotope": "137Ba", "quadrupole_coupling_size_MHz": 103, "highest_NQR_line_MHz": 53.5}, "Cu": {"Vzz_1e21_V_per_m2": 8.51, "asymmetry": 0.05, "Vzz_axis": "at 89° to its shortest bond (to Si)", "isotope": "63Cu", "quadrupole_coupling_size_MHz": 45.3, "highest_NQR_line_MHz": 22.7}, "Si1": {"Vzz_1e21_V_per_m2": 1.69, "asymmetry": 0.29}, "Si2": {"Vzz_1e21_V_per_m2": -1.62, "asymmetry": 0.96}}}, "structure": {"cell": {"a": 13.129, "b": 4.428, "c": 13.484}, "sites": [["Ba", "4c", 0.0667, 0.25, 0.1254], ["Ba", "4c", 0.1964, 0.25, 0.8012], ["Ba", "4c", 0.3862, 0.25, 0.057], ["Cu", "4c", 0.1353, 0.25, 0.3706], ["Si", "4c", 0.2916, 0.25, 0.4778], ["Si", "4c", 0.4458, 0.25, 0.8198]], "relaxed_in": "r²SCAN", "starting_structure": "a calculated one from the Alexandria database"}, "ground_state": {"method": "r²SCAN", "program": "dft", "energy_above_hull_meV_per_atom": 100, "magnetic_order": "none"}, "notes_on_the_results": {"notes": ["Among the atoms of Cu, Vzz lies along 2 different directions.", "By Löwdin's projections, Cu's d orbitals hold 9.71 electrons, and dxy + dx²−y² − (dxz + dyz)/2 − dz² is −0.06, with z along the axis of Vzz. These counts move charge from anions to cations, so they compare only between sites with like neighbours, and to about 0.03 electron. A positive imbalance makes Vzz more positive, but uneven p orbitals, which aren't counted, often outweigh it.", "At Ba1, Ba2, Ba3, Si1 and Si2, a coarser mesh of k-points may change the gradient by up to a quarter, or by 0.04 × 10²¹ V/m² where it is small.", "Where the asymmetry is near 1, Vzz's sign and axis say little."]}, "run_times": {"this_property": ["r²SCAN single point with electric field gradients, 2 runs (24 atoms): 29 s (126 k-points) and 66 s (264 k-points) on 16 vCPUs (Intel Xeon).", "r²SCAN single point (24 atoms, 126 k-points): 49 s on 16 vCPUs (Intel Xeon).", "Together these used 38 vCPU-minutes."]}}